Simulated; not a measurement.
{"film": "amorphous In–Ga–Zn oxide (In:Ga:Zn = 4:1:1)", "defect": "one added H", "method": "Plane-wave PAW DFT in VASP 6.6.1, with the potentials In_d, Ga_d_GW, Zn, O and H, at 450 eV, in a periodic amorphous cell of about 72 metal atoms, made self-consistent at the one k-point (¼, ¼, ¼). Each run begins with a rough one in PBEsol, which in a charged cell gives a BRMIX warning, as it starts from neutral atoms. Every run is a single point at a structure that r²SCAN relaxed in our DFT code, in a cell that a learned potential had quenched. A defect's structure is a minimum from a search about one site. It needn't be the lowest there, nor its charge the stable one. The cell has one defect for about 100 O, and a uniform background cancels any charge. Its O are matched to the perfect film's by the least movement, which also names any vacant site, and a distance from the defect is from the nearest of that site and its H. r²SCAN and LAK are meta-GGAs, and HSE06 is a screened hybrid. A quadrupole coupling, as NMR sees it, is C_Q = eQV_zz/h, where V_zz is the largest principal value in size of the electric field gradient at the nucleus, with the atoms at rest and no spin. η is that tensor's asymmetry, from 0 to 1, and near 1 the sign of C_Q means little. Q is 2.85783 for ²H, −25.58 for ¹⁷O, 772 for ¹¹⁵In, 107 for ⁷¹Ga and 122 for ⁶⁷Zn, in mb (Pyykkö, Mol. Phys. 116, 1328, 2018), the last good to 8%. The cores are frozen, so their polarisation is left out. The atoms described are any H, any hydroxyl's O, the nearest metal to any H on metal and, where electrons are trapped, the nearby metal or pair of metals whose spheres gain most s electrons in r²SCAN. Beside an H, those must also match the metals that hold the electrons in our DFT code. If that leaves no O or no metal, the most changed one is added, which is that within 4 Å whose 1s level the defect moves most, up or down. In, Ga and Zn count as bonded to O within 2.65, 2.35 and 2.5 Å, and to H within 2.45, 2.2 and 2.25, and H to O within 1.3.", "film's_making": "The film is modelled by 7 cubic, periodic and stoichiometric cells of 174 atoms, with no surface and no hydrogen of their own. A learned potential cooled each from a melt, at 10 K/ps from 1,900 to 700 K, at no pressure. 1 more of this film's cells was dropped for beginning to crystallise. r²SCAN relaxed the cells to zero pressure, though a cube keeps a shear stress of about 1 GPa, and aged them: it put a vacancy (neutral, and +2) or a proton at each O, or a hydride beside each metal atom, relaxed, undid that and relaxed again, and kept any form that was over 0.04 eV lower with no O–O or metal–metal bond. A wider search can still find lower ones. A sputtered or ALD film isn't made so, and its structure may differ.", "known_errors": "Against PySCF's r²SCAN with all electrons in 11 small molecules, the gradients at In, Ga and Zn were on average 10 to 12% too small with the usual potentials, and 2 to 4% with semicore ones, which free the next s and p shells. With either they were about 4% too small at O, and 3% too large at H. In four cells of amorphous InGaZnO₄, semicore potentials raised In's by 10%, Ga's by 9% and Zn's by 4%. No value here is corrected for that. In five defects' cells with the usual potentials, a cutoff of 600 eV or four k-points moved an element's in r²SCAN by under 1% on average. No larger cell was tried, and no second code has repeated a film.", "lab_check": "Against seven measured couplings of Zn, Ga and O in crystalline oxides and hydroxides, r²SCAN's median miss was 20%, which misses our bar of 15%, LAK's 20% and HSE06's 18%. r²SCAN's were 20 to 26% too small at three Ga, 43% at the one Zn, and up to 17% too large at three O. With semicore potentials, which we tried afterwards, its median miss was 18%. We found none at In or H, or in a film.", "series": "Quadrupole couplings: added H atoms in amorphous In–Ga–Zn oxide (In:Ga:Zn = 4:1:1)", "cell": {"name": "cell 2, site 130", "atoms_with_no_defect": "In48 Ga12 Zn12 O102", "side_Å": 13.23, "film's_density_g/cm³": 6.37}, "charge": "−1", "hydrogen_is": "H on metal", "atoms_within_4_Å_of_the_defect_or_described_below,_by_their_numbers_in_this_cell,_xyz_in_Å": "H 174: 0.00 0.00 0.00; In 9: 1.21 1.23 0.61; In 28: -0.92 -1.03 1.46; O 112: -1.67 -0.14 -1.57; O 133: 0.36 0.31 2.50; O 130: 0.48 -2.48 0.50; O 141: 0.97 2.01 -1.53; O 128: 2.88 -0.05 -0.16; In 37: 1.89 -1.94 -1.00; O 94: -2.61 0.35 1.41; In 23: -0.19 0.64 -2.92; Ga 58: -2.89 0.70 -0.39; O 129: -0.23 2.94 1.02; O 156: 1.11 -1.04 -2.77; In 17: -0.87 3.10 -0.99; O 95: -2.39 -2.47 0.63; In 26: -2.74 -1.92 -1.84; O 93: -2.86 2.49 -0.66; O 110: 2.59 2.54 1.40", "about_this_form": ["This form came from a search for H on metal, which usually isn't the lowest at this charge: in r²SCAN a hydroxyl beside a metal–metal bond is often lower."], "nuclei": [{"nucleus": "²H of atom 174", "is": "an H on metal", "neighbours_(and_how_many_O_each_metal_has)": "In at 1.83 Å (5 O), In at 2.01 Å (5 O); nearest O at 2.30 and 2.54 Å", "C_Q_MHz": {"r²SCAN": 0.041, "LAK": 0.043, "HSE06": 0.043}, "η": {"r²SCAN": 0.52, "LAK": 0.51, "HSE06": 0.51}}, {"nucleus": "¹⁷O of atom 133", "is": "the most changed O within 4 Å", "neighbours_(and_how_many_O_each_metal_has)": "Zn at 2.02 Å (4 O), In at 2.13 Å (5 O), In at 2.23 Å (5 O), In at 2.26 Å (5 O)", "from_the_defect_Å": 2.54, "in_the_perfect_film": "In at 2.09 Å (6 O), In at 2.12 Å (5 O), Zn at 2.15 Å (4 O), In at 2.40 Å (5 O)", "moved_from_there_Å": 0.31, "in_the_perfect_film_in_r²SCAN": {"C_Q_MHz": 3.18, "η": 0.49}, "C_Q_MHz": {"r²SCAN": -1.5, "LAK": 1.51, "HSE06": -1.55}, "η": {"r²SCAN": 0.99, "LAK": 0.92, "HSE06": 0.84}}, {"nucleus": "¹¹⁵In of atom 9", "is": "the nearest metal to an H on metal", "neighbours": "O at 2.06, 2.25, 2.26, 2.27 and 2.29 Å; H at 1.83 Å; nearest metal Zn at 3.12 Å", "from_the_defect_Å": 1.83, "in_the_perfect_film": "O at 2.04, 2.12, 2.16, 2.18 and 2.33 Å; nearest metal Zn at 3.13 Å", "moved_from_there_Å": 0.14, "in_the_perfect_film_in_r²SCAN": {"C_Q_MHz": 109, "η": 0.73}, "C_Q_MHz": {"r²SCAN": -333, "LAK": -335, "HSE06": -348}, "η": {"r²SCAN": 0.26, "LAK": 0.26, "HSE06": 0.26}}], "other_atoms_within_4_Å": {"columns": "the atom (and its neighbours), its distance from the defect in Å, C_Q in MHz in the perfect film in r²SCAN, the same here in r²SCAN, LAK and HSE06, and η here in r²SCAN", "rows": ["In 28 (5 O and 1 H, was 6 O) 2.01 213 -160 -157 -169 0.91", "O 112 (In2Ga, was In3Ga) 2.30 -1.97 5.68 5.34 5.95 0.31", "O 130 (In3Zn) 2.57 3.34 2.80 2.65 2.96 0.82", "O 141 (In4) 2.71 -1.57 -2.00 -1.86 -2.16 0.56", "O 128 (In3Ga) 2.88 -3.58 2.75 2.62 2.80 0.87", "In 37 (6 O) 2.89 -157 -175 -173 -186 0.64", "O 94 (In2Ga) 2.99 4.50 5.47 5.02 5.78 0.64", "In 23 (6 O, was 5 O) 2.99 -275 245 245 258 0.49", "Ga 58 (4 O) 3.00 18.6 16.9 16.8 17.3 0.59", "O 129 (In3Zn) 3.12 2.46 2.76 2.59 2.92 0.34", "O 156 (In3) 3.15 4.91 4.89 4.51 5.19 0.78", "In 17 (5 O) 3.37 82 -126 -125 -132 0.63", "O 95 (In4) 3.49 -2.54 -2.74 -2.66 -2.80 0.48", "In 26 (6 O) 3.82 183 270 268 284 0.59", "O 93 (In2Ga) 3.84 5.38 5.24 4.88 5.48 0.39", "O 110 (In3Zn) 3.89 1.50 1.86 1.70 2.04 0.37"]}, "run_times": ["r²SCAN ground state, with core levels and field gradients, in VASP, 2 runs (174 to 175 atoms): 830 to 924 s each on 16 vCPUs (AMD EPYC).", "LAK ground state, with core levels and field gradients, in VASP (175 atoms): 1,024 s on 16 vCPUs (AMD EPYC).", "HSE06 ground state, with core levels and field gradients, in VASP (175 atoms): 2,885 s on 16 vCPUs (Intel Xeon)."]}